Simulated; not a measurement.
{"formula": "Sr3GeO5", "space_group": "P-43m", "property": "band gap", "method": {"name": "HSE06, without phonons or spin–orbit coupling, but for the values that name the coupling", "program": "dft", "known_error": "In our tests on 31 oxides and halides of Zn, Cd, Ga, In, Ge, Sn or Sb, HSE06's gap was nearly always narrower than the measured one, by 0.55 eV on average."}, "caution": "The crystal's structure or ground state is in some doubt; see the notes after the results.", "structure": {"cell": {"a": 5.303}, "sites": [["Sr", "3c", 0, 0.5, 0.5], ["Ge", "1a", 0, 0, 0], ["O", "1b", 0.5, 0.5, 0.5], ["O", "4e", 0.1909, 0.1909, 0.1909]], "relaxed_in": "r²SCAN", "starting_structure": "a calculated one from the Open Quantum Materials Database"}, "values": {"band_gap_eV": 3.84, "gap_type": "direct", "valence_top_at": "Γ", "conduction_bottom_at": "Γ", "least_direct_gap_eV": 3.84, "band_gap_with_spin_orbit_eV": 3.84}, "ground_state": {"method": "r²SCAN", "program": "dft", "energy_above_hull_meV_per_atom": 74, "band_gap_eV": 2.88, "magnetic_order": "none"}, "notes_on_the_results": {"notes": ["Spin–orbit coupling doesn't change the gap in r²SCAN on this structure, and so is taken not to change HSE06's.", "The remaining notes are on the crystal's structure and ground state.", "Another structure of this formula, one from the Materials Project in space group P4/ncc, lies 68 meV per atom below the crystal."]}, "run_times": {"this_property": ["HSE06 single point with band energies (9 atoms, 54 k-points, bands at 2 k-points): 11 s on 16 vCPUs (AMD EPYC).", "r²SCAN+SOC single point with band energies (9 atoms, 54 k-points, with a search for the band edges over many further k-points): 13 s on 16 vCPUs (AMD EPYC).", "Together these used 6.4 vCPU-minutes.", "Of these, the runs added for a study of the band edges with spin–orbit coupling (methods run: r²SCAN+SOC) used 3.5 vCPU-minutes.", "A calculation may also rest on runs that weren't added for it."]}}